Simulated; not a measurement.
{"formula": "ZnTe", "space_group": "F-43m", "property": "point defect", "of": {"defect": "C on Te's site"}, "method": {"name": "DD-RSH-CAM supercell at one k-point, with the atoms relaxed from where r²SCAN+rVV10 left them after a search in PBEsol, and corrected for its size, with r²SCAN+rVV10's changes of energy in a larger supercell of 128 atoms", "program": "VASP 6.6.1, with our DFT code for the band gap and the permittivities, and pydefect 0.10.1 for the correction", "known_error": "This sort of defect wasn't checked systematically, but donors' levels deeper than 0.1 eV were 0.4 eV from measured ones on average, and anion vacancies' 0.2 eV; those tests had no larger supercell and no relaxation in the hybrid. This method failed a later check on impurities of many sorts, though it would have passed without the cases in Ge. It missed 6 of 24 measured levels, and we allowed at most a fifth. With each missed one put at a band edge, it was off by 19% of the gap on average, and a guess of mid-gap by 28%. That leaves out 82 more, which it hadn't settled or hadn't been run for. Of the 17 in hosts other than Ge it missed 3, and was off by 14%, against that guess's 25%."}, "notes": ["Charges from 0 to −2 were calculated, in a supercell of 54 atoms whose images lie 12.9 Å apart. There, at one mean-value k-point, away from Γ, VASP relaxed ten defect structures with PBEsol, and then, with r²SCAN+rVV10, the best at each charge that the defect held. A relaxation stops, often at its first step in the second functional, once it is predicted to gain under 4 meV more in the first or 8 meV in the second, and that gain is counted. One that runs out of steps may have up to 50 meV left. The size correction (after Kumagai and Oba) uses a static permittivity of 10.3.", "Only the nearest neighbours are listed, so longer bonds may be left out.", "The remaining notes are on the crystal's structure and ground state.", "The gap in r²SCAN+rVV10 is typically 20 to 30% too narrow, by our tests.", "With spin–orbit coupling a gap in r²SCAN+rVV10 is usually too narrow, so it needn't be nearer the real one than the gap without."], "caution": "Some of these results are doubtful; see the notes after them.", "structure": {"cell": {"a": 6.082}, "sites": [["Zn", "4a", 0, 0, 0], ["Te", "4c", 0.25, 0.25, 0.25]], "relaxed_in": "r²SCAN+rVV10", "starting_structure": "a measured one from the Crystallography Open Database"}, "values": {"host_band_gap_eV": 2.8, "stable_charges": [0, -1, -2], "further_charges_may_be_stable": true, "transition_levels": [{"charges": "0/-1", "above_valence_band_eV": null, "below_conduction_band_eV": null}, {"charges": "-1/-2", "above_valence_band_eV": null, "below_conduction_band_eV": null}]}, "ground_state": {"method": "r²SCAN+rVV10", "program": "our DFT code", "energy_above_hull_meV_per_atom": 0, "magnetic_order": "none"}, "notes_on_the_results": {"notes": ["VASP then relaxed the perfect cell and four of the defect's structures in DD-RSH-CAM, on the same lattice but without dispersion forces. The perfect cell's atoms hardly moved. The valence-band top is the perfect cell's highest level, moved by r²SCAN's step from its k-point to the true top, and the gap of 2.8 eV is DD-RSH-CAM's by our DFT code. These values leave out spin–orbit coupling, which narrows the ground state's gap by 0.28 eV. DD-RSH-CAM's share of exact exchange falls from 100% at short range to 13% at long range, which is the inverse of the crystal's electronic permittivity, and is half way between at 0.4 Å.", "A carrier that is widely spread in r²SCAN isn't shown to be localised in the hybrid. In so small a cell its exchange with itself and the size correction then make its level too deep, so that isn't settled. In our tests such acceptors came out 0.15 to 0.35 eV deeper than measured.", "With r²SCAN+rVV10, VASP also relaxed the states that are stable or nearly so in a larger supercell, of 128 atoms whose images lie 17.2 Å apart, and corrected them likewise. That changed their energies by −0.01 eV at −1 and −0.08 eV at −2. DD-RSH-CAM wasn't run in that cell, and its energies at those charges are given the same changes.", "As the Fermi level rises through the gap, the defect's charge goes from 0 to −1, then −2. (0/−1) isn't settled: at a charge of 0, a further hole may well be held like the one before it, but this method can't show by how much. (−1/−2) isn't settled, and came out 0.80 eV above the valence-band top and 2.00 eV below the conduction-band bottom. It isn't known whether the defect can turn positive.", "Counting from the valence-band top, the study from r²SCAN+rVV10's energies, in HSE06's gap of 2.3 eV, has (0/−1) not settled; (−1/−2) at 0.40 eV. That puts (−1/−2) 1.93 eV below HSE06's conduction-band bottom.", "At a charge of −2, it has 4 Zn at 1.98 Å, where Te had 4 Zn at 2.63 Å. At a charge of −1, with one unpaired electron and 38% of the atoms' spin on one C, it has 4 Zn at 2.01 to 2.07 Å, where Te had 4 Zn at 2.63 Å.", "At a charge of 0 it can rearrange, but the best such structure that was found misses being stable by 0.25 eV where it comes nearest: it has 3 Zn at 2.01 Å and 1 Te at 2.29 Å, where Te had 4 Zn at 2.63 Å (of which 1 Zn is now 3.95 Å away), and lies 1.1 Å off the site, and one Te atom has moved 1.0 Å towards the defect's site.", "The defect's own relaxation in DD-RSH-CAM gained 0.03 eV at 0, 0.11 eV at −1 and 0.00 eV at −2.", "The following capture's numbers are only for information, and aren't settled, since its level isn't. At a charge of −1 the defect can capture an electron from the conduction-band bottom, which frees 2.00 eV. The atoms then move, by 2.9 amu^½ Å in mass-weighted distance, and give 0.31 eV to phonons, so the emission peaks at 1.69 eV. Of that relaxation, 0.08 eV is the correction for the cell's size, mostly for the ions' polarisation beyond it. The motion and its forces are only those within the cell. By the forces that set off that motion, the phonons' mean energy is 34 meV, and so the Huang–Rhys factor is 9.2. That makes the band 0.24 eV wide at half its height in the cold, and 0.32 eV at 300 K. The two states' parabolas cross 2.3 eV up, which is the classical barrier to capture without light. Any error in DD-RSH-CAM's gap passes into these energies.", "These further numbers aren't settled. Another state at a charge of 0 isn't counted, since a carrier has a wide orbital, which in so small a cell gains too much by exchange with itself. If it is counted, then by DD-RSH-CAM's own states, at 0, −1 and −2, (0/−1) lies 0.21 eV above the valence-band top. The energy of so spread a hole depends on the cell. At its one k-point, the perfect crystal's highest filled level lies 0.08 eV below the valence-band top, and the hole gains up to 0.20 eV by exchange with itself.", "The functionals r²SCAN+rVV10, HSE06 and DD-RSH-CAM agree that this defect can turn negative (an acceptor level), and that it is stable at a charge of 0, −1 and −2. A level counts here however deep it is, and needn't dope the crystal. Further charges may be stable in each. No level has a value in two of them. These results aren't independent: each hybrid starts from r²SCAN+rVV10's structures and spins and tries no other charge, and r²SCAN+rVV10 takes HSE06's band edges."]}, "run_times": {"this_property": ["Our DFT code, r²SCAN DFPT permittivity and Born charges with their ground state (2 atoms, 7×7×7 k-mesh, further k-points of its own for the field's response): 11 s on 4 vCPUs (AMD EPYC).", "Our DFT code, RPA@r²SCAN dielectric matrix at one q-point with its ground state (2 atoms, 2×2×2 k-mesh, 505 empty bands, 150 eV screening cutoff): 3 s on 4 vCPUs (AMD EPYC).", "Our DFT code, DD-RSH-CAM single point (2 atoms, 6×6×6 k-mesh): 6 s on 16 vCPUs (AMD EPYC).", "Our DFT code, DD-RSH-CAM's screened stand-in single point with band energies (2 atoms, 6×6×6 k-mesh, bands at 3 k-points): 15 s on 16 vCPUs (AMD EPYC).", "Our DFT code, r²SCAN single point, 2 runs (2 atoms): 4 s (6×6×6 k-mesh) and 5 s (9×9×9 k-mesh) on 4 vCPUs (AMD EPYC).", "Our DFT code, r²SCAN single point with band energies, 3 runs (2 atoms): from 3 s (6×6×6 k-mesh, bands at 9 k-points) to 4 s (6×6×6 k-mesh, bands at 45 k-points) on 4 vCPUs (AMD EPYC), summing to 10 s.", "Our DFT code, HSE06 single point with band energies (2 atoms, 6×6×6 k-mesh, bands at 3 k-points): 14 s on 16 vCPUs (AMD EPYC).", "Our DFT code, r²SCAN DFPT Γ-point phonons, permittivity and Born charges with their ground state (2 atoms, 7×7×7 k-mesh, further k-points of its own for the field's response): 13 s on 4 vCPUs (AMD EPYC).", "pydefect, finite-size charge corrections, 15 runs: 1 to 3 s each on 4 vCPUs, summing to 33 s.", "Its runs, timed or not, include those on the perfect crystal, and the semilocal search for the defect's structures."]}}